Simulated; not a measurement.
{"formula": "NaIn2AlF6", "space_group": "Fm-3m", "property": "relaxed structure and formation energy", "method": {"name": "r²SCAN", "program": "dft", "known_error": "On oxides and halides in our tests, it missed measured formation enthalpies by 0.07 eV per atom and volumes by 1% on average. Its competing phases and elements may have used any of our builds. Put on one zero, their energies agreed within 0.13 meV per atom in nine of ten, but about one magnetic run in fifty ended in another state."}, "notes": ["A learned potential took the relaxation's first steps, and DFT finished it. No distortion of lower symmetry was looked for, except any that an order of spins or orbitals brings, so the crystal may be unstable against one.", "The hull is built from a list of measured and predicted phases of these elements, in the same method. Most of those were relaxed by a learned potential and then loosely by DFT, which in a few left the potential's cell as it was.", "The formation energy is relative to bcc Na, tetragonal In, fcc Al and F₂ molecules.", "Our list of phases has no other structure of this formula, so none was compared.", "The gap of a halide in r²SCAN is typically 25 to 35% too narrow, by our tests."], "structure": {"cell": {"a": 8.3}, "sites": [["Na", "4a", 0, 0, 0], ["In", "8c", 0.25, 0.25, 0.25], ["Al", "4b", 0.5, 0.5, 0.5], ["F", "24e", 0.2801, 0, 0]], "relaxed_in": "r²SCAN", "before_relaxation": {"source": "a calculated one from the Alexandria database", "space_group": "Fm-3m", "cell": {"a": 8.436}, "sites": [["Na", "4a", 0, 0, 0], ["In", "8c", 0.25, 0.25, 0.25], ["Al", "4b", 0.5, 0.5, 0.5], ["F", "24e", 0.2808, 0, 0]]}}, "values": {"formation_energy_eV_per_atom": -2.869, "energy_above_hull_meV_per_atom": 49, "cohesive_energy_eV_per_atom": 4.34, "band_gap_eV": 3.55, "gap_is_direct": true, "least_direct_gap_eV": 3.55, "density_g_per_cm3": 4.57, "volume_Å3_per_atom": 14.29, "magnetic_order": "none", "dimensions_of_bonding": 3, "is_polar": false, "nearest_neighbours_Å": {"Al–F": 1.82, "Na–F": 2.33, "In–F": 2.95}, "neighbours": {"Na": "6 F at 2.33 Å [NaF₆ octahedron]", "In": "12 F at 2.95 Å [InF₁₂ cuboctahedron]", "Al": "6 F at 1.82 Å [AlF₆ octahedron]", "F": "1 Al at 1.82 Å, 1 Na at 2.33 Å and 4 In at 2.95 Å"}, "shortest_distances_of_other_pairs_Å": {"Na–In": 3.59, "In–Al": 3.59}, "lowest_mixture_of_other_formulas": [{"formula": "Na5Al3F14", "space_group": "P4/mnc", "share_of_atoms": 0.44, "formation_energy_eV_per_atom": -3.521, "structure_is_from": "the Materials Project"}, {"formula": "InF2", "space_group": "C2/c", "share_of_atoms": 0.3, "formation_energy_eV_per_atom": -2.498, "structure_is_from": "Alexandria"}, {"formula": "AlF3", "space_group": "R-3c", "share_of_atoms": 0.16, "formation_energy_eV_per_atom": -3.87, "structure_is_from": "the Materials Project"}, {"formula": "In", "share_of_atoms": 0.1}], "energy_above_that_mixture_meV_per_atom": 49}, "notes_on_the_results": {"notes": ["Through its 6 F, Na shares faces with 8 In, and corners with 6 Al. Through its 12 F, In shares faces with 4 Na, 6 In and 4 Al, and corners with 12 In. Through its 6 F, Al shares faces with 8 In, and corners with 6 Na.", "No moments survive from a start with parallel spins.", "The band gap is direct, at X."]}, "run_times": {"relaxation_and_ground_state": ["The learned potential PET-MAD, first guess at the structure, which DFT may not use (10 atoms): 9 s on 4 vCPUs (Intel Xeon).", "r²SCAN single point (10 atoms, 4×4×4 k-mesh, spin-polarised): 10 s on 4 vCPUs (Intel Xeon).", "r²SCAN relaxation, 2 runs (10 atoms): 11 s (4×4×4 k-mesh, 5 steps) and 11 s (7×7×7 k-mesh, 2 steps) on 4 vCPUs (Intel Xeon).", "r²SCAN single point with band energies, 3 runs (10 atoms, 4×4×4 k-mesh): from 6 s (bands at 33 k-points) to 7 s (bands at 12 k-points) on 4 vCPUs (Intel Xeon), summing to 19 s.", "Together these used 4.0 vCPU-minutes."]}}